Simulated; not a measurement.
{"formula": "Sc2GaGe", "space_group": "P2_1/m", "property": "plasma frequency and Fermi velocity", "method": {"name": "r²SCAN", "program": "The DFT code and BoltzTraP2 26.3.1", "known_error": "In our tests on 28 metals, its plasma frequencies missed the measured ones by 13% in the median and were mostly too high, most of all in the magnets Fe and FeSn, at 1.7 and 2.6 times the measured."}, "notes": ["BoltzTraP2 interpolated the bands from 355 irreducible k-points. The sums over the Fermi surface are at 300 K, without spin–orbit coupling. The plasma frequency is Drude's, unscreened. All electrons are taken to have one mean free path λ, which isn't calculated. Correlations that make electrons heavier are left out."], "values": {"plasma_frequency_eV": 3.55, "rms_fermi_velocity_1e5_m_per_s": 3.86, "resistivity_times_mean_free_path_1e-16_ohm_m2": 15.8, "lowest_plasma_frequency_eV": 2.18, "highest_plasma_frequency_eV": 4.96, "resistivity_times_mean_free_path_along_best_axis_1e-16_ohm_m2": 8.22, "resistivity_times_mean_free_path_along_worst_axis_1e-16_ohm_m2": 39.8}, "structure": {"cell": {"a": 5.44, "b": 3.797, "c": 7.906, "beta": 107.73}, "sites": [["Sc", "2e", 0.2021, 0.25, 0.4285], ["Sc", "2e", 0.7091, 0.25, 0.9333], ["Ga", "2e", 0.6215, 0.25, 0.2929], ["Ge", "2e", 0.1267, 0.25, 0.7927]], "relaxed_in": "r²SCAN", "starting_structure": "a calculated one from the Alexandria database"}, "ground_state": {"method": "r²SCAN", "program": "dft", "energy_above_hull_meV_per_atom": 3, "magnetic_order": "none"}, "notes_on_the_results": {"notes": ["The plasma frequency is 4.96 eV along b, 2.90 at 15° from a and 2.18 at 15° from the normal to the ab plane, with a root mean square of 3.55. On their own k-mesh, these sums have 0.63 states per eV and atom at the Fermi level.", "The resistivity times λ is 8.22 × 10⁻¹⁶ Ω m² along b, 23.3 at 12° from a and 39.8 at 12° from the normal to the ab plane, with a harmonic mean of 15.8."]}, "run_times": {"this_property": ["r²SCAN single point with band energies, 3 runs (8 atoms, 288 k-points): from 11 s (bands at 140 k-points) to 13 s (bands at 320 k-points) on 16 vCPUs (AMD EPYC), summing to 35 s.", "BoltzTraP2, band interpolation and Boltzmann transport, 2 runs (8 atoms, 5 bands): 4 s (140 irreducible k-points) and 4 s (355 irreducible k-points) on 4 vCPUs (AMD EPYC).", "Together these used 9.9 vCPU-minutes."]}}